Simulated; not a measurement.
{"property": "adsorption energy", "adsorbate": "C4F6", "adsorbate_name": "hexafluorobutadiene", "adsorbate_formula": "C4F6", "surface": "TiN(111), with a full layer of O in the places of the next N", "series": ["Adsorption of the fluorocarbons on TiN(111), with a full layer of O in the places of the next N, changing the carbon frame", "Adsorption of C4F6 on TiN(111), changing how the surface is ended"], "definition": "The energy of the slab with one adsorbate, less those of the relaxed clean slab and the free adsorbate, so that a negative one means binding. It has no zero-point, thermal or spin–orbit term.", "method": "Plane-wave PAW DFT, with a dipole correction and Gaussian smearing of 0.2 eV, extrapolated to none. r²SCAN+rVV10 relaxed the slabs at a cutoff of 570 eV with a shifted 2×2 mesh, and their energies are single points with a shifted 3×3 mesh. rev-vdW-DF2 and vdW-DF2 each relaxed the lowest structure and its references again, with no search of its own (so a looser form may be lower in it) and with the slab scaled to its own lattice, at 510 eV (570 for vdW-DF2). The free adsorbate is in a box, at Γ with 0.01 eV of smearing, relaxed from a conformer that the learned potential OrbMol chose. The DFT code's cutoffs are the middle of a smooth edge, and its single points have its search for lower electronic states. The slab's runs have no spin.", "slab": "The slab was cut from the bulk crystal, with 7 atomic layers, of which 4 are Ti. The lowest 3 are held at the bulk's places. A held layer of O covers its back. Its cell has 48 Ti, 36 N and 24 O, and one adsorbate on one side, which is 1.08 per nm².", "search": "The learned potential PET-MAD with D3 and another learned potential proposed poses from 240 starts and 64 further moves. DFT took a few steps in 10 trials, and went on to relax 4. The search was for the whole molecule, and didn't look for its reactions, whose products may lie much lower. Starts were put in contact, so a barrier may lie between the gas and a structure here.", "known_errors": "This sort of face wasn't checked against measurements. On others r²SCAN+rVV10 mostly bound small adsorbates too strongly, with mean errors of 23% for atoms, radicals and CO on bare metals, 31% for other molecules there and 41% on bare conducting compounds. Against the RPA on its own structures, on Cu, Ru, Mo and TiN, r²SCAN+rVV10 bound molecules more strongly by 0.42 eV on average (44%, in 38 cases), and atoms and radicals by 0.45 eV (12%, in 17). rev-vdW-DF2 did so by 21% and 13%. In 70 random cases, two searches that were at least as thorough as this one differed by over 0.05 eV in five (by up to 1.2 eV, or about 50%), and in a sixth only one of them found a minimum with the molecule whole. So a lower structure is missed in a few per cent or more. In 25 cases, 1.3 to 2 times the area moved the energy by 0.02 eV on average (1%), and 0.19 at most. On ten metallic faces two more held layers moved CO's and O's energies by 0.06 eV on average (2%), and by 0.13 at most.", "notes": ["The full, ordered layer is an idealised ending."], "adsorption_energy_eV": {"r²SCAN+rVV10": -0.56, "rev-vdW-DF2": -0.39, "vdW-DF2": -0.44}, "agreement": "The 3 functionals agree on the sign. They span 0.17 eV, or 30% of r²SCAN+rVV10's value.", "log10_of_the_desorption_rate_per_s": {"about": "Only an estimate, which takes the binding energy for the barrier. Its prefactor of 1e16 per second is assumed, and could be off by two or three powers of ten. Each 0.1 eV of error in the energy is about another, and r²SCAN+rVV10 mostly binds too strongly, so the true rate is probably higher, and may lie outside the range. A reaction may come first.", "150 °C": {"r²SCAN+rVV10": 9, "range_over_the_functionals": [9, 11]}, "300 °C": {"r²SCAN+rVV10": 11, "range_over_the_functionals": [11, 13]}}, "in_r²SCAN+rVV10": {"geometry": {"about": "A bond here is a distance within 0.4 Å of the sum of two covalent radii, or 0.3 Å with H.", "binding": "No atom of it is within bonding distance of the surface, and it has no ordinary hydrogen bond.", "pair_that_comes_nearest_to_a_bond_ang": {"adsorbate C to surface Ti": 3.66}, "height_of_its_lowest_F_over_the_outermost_O_ang": 2.68, "largest_move_in_the_slab_but_for_H_ang": {"Ti": 0.03}, "shortest_distance_to_its_periodic_images_ang": 5.31}, "parts_of_the_energy_eV": {"straining_the_slab": 0.0, "straining_the_adsorbate": 0.06, "between_its_periodic_images_without_the_slab": 0.0, "joining_the_two_in_those_shapes": -0.62}, "rVV10's_term_within_the_whole_eV": -0.45, "bader_charges_e": {"net_on_the_adsorbate's_atoms": 0.02}, "dipole_of_the_free_adsorbate_debye": 1.0, "work_function_clean_and_covered_eV": [5.64, 5.5], "d_band_centre_of_the_clean_site_from_the_fermi_level_eV": {"Ti": 0.69}, "other_relaxed_structures": [{"binding": "No atom of it is within bonding distance of the surface, and it has no ordinary hydrogen bond.", "energy_from_the_same_zero_eV": -0.5}, {"binding": "2 of its C are each bonded to 1 O of the surface.", "closest_bonds": ["adsorbate C (which had bonds to 1 C and 2 F) to surface O (which had bonds to 3 Ti), 1.40 Å", "adsorbate C (which had bonds to 1 C and 2 F) to surface O (which had bonds to 3 Ti), 1.40 Å"], "energy_from_the_same_zero_eV": -0.46}], "structure": {"about": "In Å, from the slab's nearest atom, with z along the outward normal.", "cell_ang": [[10.347, 0.0, 0.0], [-5.174, 8.961, 0.0], [0.0, 0.0, 30.0]], "adsorbate": ["F -2.85 -2.84 2.72", "C -1.54 -2.84 2.71", "F -1.04 -4.05 2.68", "C -0.81 -1.71 2.73", "F -1.49 -0.55 2.74", "C 0.62 -1.61 2.74", "F 1.30 -2.77 2.76", "C 1.34 -0.48 2.73", "F 2.65 -0.48 2.75", "F 0.85 0.73 2.69"], "nearest_atoms_of_the_slab": ["O 0.00 0.00 0.00", "O 2.59 -1.49 0.00", "O -2.58 -1.49 0.00", "O 0.01 -2.99 0.00", "O -2.58 -4.48 0.01", "O 2.59 1.49 0.01", "O 0.00 -5.97 0.01", "O 2.59 -4.48 0.01", "O -5.17 -2.99 0.01", "O -2.58 1.49 0.01", "O 0.00 2.99 0.01", "Ti -1.72 -2.98 -0.95", "Ti 0.87 -1.48 -0.93", "Ti 0.87 1.51 -0.92", "Ti -1.72 0.01 -0.91", "O 5.18 0.00 0.01", "Ti 3.46 0.01 -0.92"]}}, "as_the_other_functionals_relaxed_it": {"rev-vdW-DF2": {"lattice_longer_by_percent": 0.1, "distance_from_its_C_to_Ti_ang": 3.79}, "vdW-DF2": {"lattice_longer_by_percent": 2.5, "distance_from_its_C_to_Ti_ang": 3.93, "note": "Relaxed again without the adsorbate, its slab ended 0.02 eV below its first form in this functional, and its energies count from that lower one."}}, "orbital_levels_from_the_vacuum_eV": {"about": "An empty level within 1.2 eV of the vacuum is left out.", "r²SCAN+rVV10": {"free_adsorbate": {"highest_filled": -6.39, "lowest_empty": -1.8}}}, "runs_below": "They are those on the slab with its adsorbate, and any that ran out of memory. The references' had like inputs, and are left out with their warnings. The first steps were stopped after six on purpose, which the DFT code can call a failure.", "run_times": ["relaxations with a learned potential, and not DFT (118 atoms): 20 s on one shared H100.", "search for poses with the learned potential PET-MAD-S 1.6.0 and D3 (118 atoms): 1,574 s on 16 vCPUs (AMD EPYC).", "r²SCAN+rVV10 first steps from several poses in the DFT code, 3 runs (118 atoms): 725 to 2,790 s each on 8 vCPUs (AMD EPYC, Intel Xeon).", "r²SCAN+rVV10 relaxation, 3 runs (118 atoms): 87 to 98 s each on 8 vCPUs (AMD EPYC).", "run in the DFT code that needed more memory, 2 runs: 558 to 655 s each on 8 vCPUs (AMD EPYC).", "r²SCAN+rVV10 single point (118 atoms): 312 s on 16 vCPUs (AMD EPYC).", "r²SCAN+rVV10 single point, 3 runs (118 atoms): 428 to 689 s each on 8 vCPUs (AMD EPYC, Intel Xeon).", "rev-vdW-DF2 relaxation (118 atoms): 1,516 s on 8 vCPUs (Intel Xeon).", "rev-vdW-DF2 single point (118 atoms): 165 s on 8 vCPUs (AMD EPYC).", "vdW-DF2 relaxation (118 atoms): 849 s on 8 vCPUs (AMD EPYC).", "vdW-DF2 single point (118 atoms): 578 s on 8 vCPUs (Intel Xeon)."]}